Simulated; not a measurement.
{"formula": "InGa12Al6", "space_group": "R-3m", "property": "orbital make-up of the electronic states", "method": {"name": "r²SCAN, with Löwdin's projections of the states", "program": "our DFT code", "known_error": "In our tests on 61 crystals, our DFT code and VASP agreed within 0.05 eV on a centre and 1 point on a share nine times in ten, but another choice of orbitals often changes a share by 10 to 60% of itself, and typically moves a centre by 0.1 eV, or by 0.3 for an early metal's d and 0.7 for a metal's p."}, "notes": ["Our DFT code projects the states on free atoms' orbitals, made orthogonal by Löwdin's method, and our own script averages over energy, so counts and shares are approximate.", "A shell's centre is the mean energy of the middle 80% of its filled states, over all its element's atoms, and its marks are the means around their 10% and 90% points. Its count includes its share of the bonds, so a formally empty shell has one too.", "Energies are from the Fermi level, and states are counted down to −17 eV. A shell may have gaps between its marks, so its centre is a mean and needn't be a level. Weight in a distant band can pull a mark far out, and the centre too.", "Densities of states are of both spins, and are converged to about 5%, except beside narrow peaks and in dips. Those at the Fermi level are averaged over about 0.1 eV, so beside a steep edge they take in its tail.", "The rest of the states lies in shells that aren't named, such as most elements' outer s, or in no orbital, as between the atoms.", "These states are calculated without spin–orbit coupling, which would split In 5p."], "values": {"filled_shells": {"In 5s": {"electrons_per_atom": 1.1, "centre_eV": -5.1, "lower_mark_eV": -8.9, "upper_mark_eV": -1.3}, "In 5p": {"electrons_per_atom": 1.7, "centre_eV": -3.39, "lower_mark_eV": -9.0, "upper_mark_eV": -0.4}, "Ga 4s": {"electrons_per_atom": 1.1, "centre_eV": -5.79, "lower_mark_eV": -10.1, "upper_mark_eV": -1.3}, "Ga 4p": {"electrons_per_atom": 2.0, "centre_eV": -3.91, "lower_mark_eV": -8.8, "upper_mark_eV": -0.6}, "Al 3p": {"electrons_per_atom": 1.9, "centre_eV": -4.57, "lower_mark_eV": -9.3, "upper_mark_eV": -0.9}}, "states_at_the_fermi_level_per_eV_per_atom": 0.34, "mean_states_per_eV_per_atom_in_ranges_from_the_fermi_level": {"−1.5 to 0 eV": 0.38, "−0.3 to 0 eV": 0.33, "0 to 0.3 eV": 0.35, "0 to 1.5 eV": 0.37}, "shares_at_the_fermi_level_percent": {"Ga 4p": 50, "Al 3p": 17, "Ga 4s": 15, "In 5p": 6, "In 5s": 2, "the rest": 11}, "states_at_the_fermi_level_per_eV_per_atom_of_its_element": {"In 5s": 0.098, "In 5p": 0.4, "Ga 4s": 0.08, "Ga 4p": 0.27, "Al 3p": 0.18}}, "structure": {"cell": {"a": 12.099, "c": 8.332}, "sites": [["In", "3a", 0, 0, 0], ["Ga", "18g", 0.3859, 0, 0.5], ["Ga", "18h", 0.0864, 0.9136, 0.2626], ["Al", "18h", 0.1284, 0.8716, 0.5682]], "relaxed_in": "r²SCAN", "starting_structure": "a calculated one from the Alexandria database"}, "ground_state": {"method": "r²SCAN", "program": "our DFT code", "energy_above_hull_meV_per_atom": 82, "magnetic_order": "none"}, "notes_on_the_results": {"notes": ["Within 1.5 eV of the Fermi level the density of states, per eV and atom and averaged over about 0.1 eV, is highest (0.43) at −0.45 eV. Within 1.5 eV of the Fermi level it is lowest (0.32) at −0.20 eV."]}, "run_times": {"this_property": ["Our DFT code, r²SCAN single point with density of states (19 atoms, 6×6×6 k-mesh, 10×10×10 k-mesh for the density of states): 66 s on 16 vCPUs (Intel Xeon)."]}}